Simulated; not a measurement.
{"material": "amorphous Al₆₈Mg₃₂ oxynitride with 17% N", "nominal_atomic_percent": {"Al": 30.42, "Mg": 14.32, "N": 9.39, "O": 45.86}, "how_its_cells_were_made": "The learned potential PET-MAD-S 1.6 cooled 6 melts of about 98 atoms (starting temperature 3400 to 4000 K) at 76 to 87 K/ps, with its pressure corrected to DFT's, to 45% of their starting temperature, and then to 300 K in a few ps. VASP, in r²SCAN+rVV10 without spin, then relaxed each glass's atoms and volume at 0 K. Springs kept the hot anions from pairing. So fast a quench leaves more disorder than a real glass has, and the composition may really crystallise or unmix.", "cell": "Number 2 of 6. One cell's values scatter about the glass's.", "atoms_in_the_cell": {"Al": 29, "Mg": 14, "N": 9, "O": 44}, "structure": {"method": "A learned potential's quench, last relaxed in r²SCAN+rVV10 by our DFT code.", "cubic_cell_side_angstrom": 10.29, "positions_angstrom": {"Al": [[7.09, 1.16, 1.77], [3.23, 7.35, 3.48], [2.0, 7.65, 7.88], [3.53, 3.91, 0.22], [7.65, 8.48, 2.4], [6.9, 4.18, 3.07], [0.66, 5.8, 4.34], [9.81, 7.95, 9.58], [9.3, 2.8, 1.58], [7.73, 5.88, 8.14], [5.51, 1.38, 6.85], [10.03, 10.19, 1.7], [2.52, 6.75, 0.43], [8.52, 0.94, 6.49], [5.44, 6.39, 1.6], [4.64, 2.23, 2.68], [5.18, 7.41, 7.16], [6.96, 8.15, 9.91], [9.56, 8.51, 4.62], [0.66, 4.58, 10.05], [1.73, 2.34, 2.05], [4.1, 9.29, 8.77], [5.25, 4.28, 7.81], [5.01, 1.28, 10.01], [0.4, 7.45, 1.84], [4.09, 9.33, 5.49], [3.0, 1.95, 5.14], [0.33, 4.88, 7.1], [8.29, 0.67, 9.5]], "Mg": [[0.35, 2.05, 9.28], [6.45, 6.69, 4.72], [2.0, 9.95, 0.05], [7.77, 3.87, 5.97], [2.65, 2.5, 8.06], [6.98, 3.62, 0.21], [0.19, 2.57, 4.76], [2.94, 5.14, 6.13], [0.71, 10.2, 7.19], [1.79, 10.15, 3.65], [3.65, 4.7, 3.13], [4.63, 9.43, 2.06], [7.35, 8.81, 6.16], [8.78, 5.77, 1.17]], "N": [[2.97, 2.46, 3.37], [6.81, 1.41, 10.19], [3.88, 5.57, 0.92], [6.16, 8.11, 1.33], [7.65, 2.81, 2.19], [0.68, 6.4, 0.02], [3.44, 8.59, 7.11], [3.45, 9.09, 3.83], [1.8, 3.34, 0.52]], "O": [[7.83, 8.17, 4.17], [4.35, 0.84, 5.61], [8.31, 9.22, 9.51], [2.83, 8.05, 9.52], [8.9, 7.6, 1.62], [2.23, 7.54, 2.0], [9.27, 1.15, 8.09], [1.45, 1.01, 5.36], [4.85, 6.52, 3.31], [6.85, 5.27, 1.59], [4.55, 2.59, 0.9], [4.65, 5.72, 6.94], [4.62, 0.84, 8.31], [2.51, 5.9, 4.28], [8.77, 2.31, 5.53], [0.15, 7.19, 5.22], [0.17, 2.61, 2.83], [8.9, 4.95, 7.28], [9.28, 9.71, 5.91], [7.02, 6.96, 6.95], [0.81, 3.74, 8.39], [1.48, 0.58, 1.79], [0.35, 8.97, 0.55], [8.24, 6.82, 9.53], [8.24, 10.15, 2.15], [5.52, 8.29, 5.61], [0.15, 9.1, 3.19], [6.05, 3.05, 6.82], [9.55, 1.3, 0.49], [9.28, 4.04, 0.3], [0.59, 4.39, 5.41], [5.6, 8.26, 8.74], [5.27, 3.69, 3.39], [5.57, 0.76, 2.57], [0.08, 5.86, 2.71], [0.45, 8.46, 8.12], [4.03, 3.6, 8.86], [4.04, 10.12, 0.19], [3.09, 3.21, 6.31], [6.56, 4.77, 8.88], [7.41, 5.03, 4.48], [6.91, 0.35, 6.73], [1.74, 0.83, 8.68], [1.69, 6.02, 7.35]]}}, "density": {"method": "The volume that VASP's r²SCAN+rVV10 gave after the learned potential's quench.", "known_error": "It was 4% from the measured density (root mean square) in 45 oxide glasses and dense films.", "g_per_cm3": 2.98}, "thermal_conductivity": {"method": "Calculated by the harmonic theory of Allen and Feldman, in r²SCAN+rVV10 without spin, by our plane-wave PAW DFT code. That relaxed the cell's atoms again at its volume, to 0.003 eV/Å, and found its force constants by perturbation theory, at 500 eV and Γ. They were interpolated to 4×4×4 wavevectors, with the long-ranged forces of the Born charges. A mode's diffusivity sums its couplings to the others by the heat flux, and we gave that sum's delta function a Gaussian's standard deviation of 1.5 meV, which is four spacings of the lower half of the modes. The modes have Bose–Einstein statistics, and the structure is frozen at every temperature. Anharmonicity, the long free paths of sound waves, any electrons' heat and a film's interfaces are left out.", "known_error": "It usually reads low, and it failed its check on films. For about 55 bulk oxide glasses at room temperature, it gave a median 0.8 of the measured value, and 0.65 to 1.1 for eight in ten. About a quarter of those were measured as diffusivities, which we multiplied by our own heat capacities. For 19 oxide and nitride films the median was 0.8 too, but that range was 0.5 to 1.6, and it predicted the changes between one laboratory's films no better than assuming none. In–Zn and In–Ga–Zn oxides read 0.45 to 0.75, and no oxide of Hf or Zr could be checked. Other temperatures are nearly unchecked, and the cold values can be much lower still, as Si₃N₄'s was at 100 K.", "cautions": ["Some of these results are doubtful; see the notes after them."], "at_300_k_w_per_m_k": 1.48, "along_x_y_and_z_at_300_k_w_per_m_k": [1.6, 1.51, 1.32], "by_temperature_w_per_m_k": {"100 K": 0.589, "150 K": 0.929, "200 K": 1.18, "250 K": 1.35, "300 K": 1.48, "400 K": 1.63, "500 K": 1.72, "600 K": 1.78}, "notes_on_the_results": {"cautions": ["In this cell, halving or doubling the Gaussian changes the value at 100 K by 11%."]}}, "dielectric_response": {"method": "Perturbation theory in r²SCAN+rVV10 by our DFT code, on a shifted 2×2×2 mesh, with the ions' part from the harmonic modes at Γ. One soft mode can dominate that part in a cell.", "known_error": "These weren't themselves checked against measurements. In 356 oxide cells both constants were a median 2% above those of a method in VASP, whose static constant erred by about 25% against measured oxides. That one was 1.6 to 1.8 times too high for five of nine films with much La or Zr, and only 0.4 to 0.6 of the four highest measured constants, those of Nb₂O₅, SrTa₂O₆, LaLuO₃ and a bismuth borate.", "electronic_dielectric_constant": 3.02, "static_dielectric_constant": 9.1, "mean_born_charges_e": {"Al": 2.57, "Mg": 2.02, "N": -2.16, "O": -1.89}}, "run_times": ["r²SCAN+rVV10 relaxation, perturbation theory with a field and Allen–Feldman sums in our DFT code (96 atoms): 340 s on 16 vCPUs (AMD EPYC)."]}